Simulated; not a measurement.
{"fragment": "OH", "formula": "HO", "covered_by": "O*, 16 in the cell, or 12.9 a nm²", "face": "tetragonal WSi₂(112)", "about": "Part of a network of reactions for the thermal atomic layer deposition of WSi2 on itself. The slab was cut from the crystal at rev-vdW-DF2's lattice (a = 3.226, c = 7.858 Å), and is 8.4 Å thick, with its lowest 57% of atoms held and Si outermost. In rev-vdW-DF2 it had the lowest surface energy of 19 endings of 9 low-index faces that aren't polar, each in its smallest cell, at chemical potentials midway between those of the film's equilibria with its two neighbouring solids. In rev-vdW-DF2's tests of this slab with Cl, CO and an adatom, a finer k-mesh than the energies' moved an energy of adsorption by up to 0.005 eV (0.3%), a wider cell (where the site was the same) by 0.04 eV (2.4%), and more held layers by 0.09 eV (5.5%), where the percentages are of those energies' mean size. Its outer atoms shift off their symmetric places, in patterns that lie within 0.02 eV a cell of one another. The film is taken to be this form of the crystal, though it may grow in another, or be amorphous.", "method": "Plane-wave PAW DFT in our DFT code. rev-vdW-DF2 made the structures and vibrations, from starts that learned potentials proposed, and r²SCAN+rVV10, optB88-vdW and RPBE are single points on those structures. optB88-vdW is close kin to rev-vdW-DF2, so their agreement shows little. RPBE has no dispersion, so it binds large fragments too weakly, to the slab and to each other. A star marks what is adsorbed. Energies are electronic, with no zero-point energy unless they say so. PET-MAD ran with D3 dispersion. The slab is W24Si60, with its lowest 48 atoms held, in a cell of 1.24 nm² by 25 Å, with a dipole correction. Its k-mesh is 2×2 shifted for structures and 3×3 for energies, which are extrapolated from a Gaussian smearing of 0.2 eV. Each energy had a search for lower electronic states. rev-vdW-DF2's also tested for a magnet, and the other methods have spin only where it found one. In a bond or a structure the slab's atoms are marked (s) and the layer's (l), and z is from the slab's highest atom under the layer alone. Atoms count as bonded within 1.22 times the sum of their covalent radii plus 0.1 Å, and hollows of different stacking aren't told apart. Wavenumbers are with the slab held still, so by the reduced mass the stretch of a bond to one of its atoms is too low, by up to about half where that atom is much the lighter. The layer is held still too, so the stretch of a heavy atom's bond to one of its light atoms can be several times too low. The layer's copies are spectators, and whatever the equation names is added to them. Every structure has that same count, which stay whole on the slab but are arranged anew, and its energy is taken against the layer alone, as its own search arranged it, which needn't be the lowest way. What is added can squeeze the spectators into the rest of a small cell, which can cost more than on a wide face at this coverage. Only a metal atom that is added, bare or in a complex, may bond to spectators, and not if one of its ligands is their like. Any other bond to one counts as another species, and so as another step. Whether such a layer would form, or last at a process's temperature, isn't tested here.", "the_layer_alone_in_rev-vdW-DF2": {"copies_by_their_bonds": {"O to 2 Si": 12, "O to 2 Si and 1 W": 3, "O to 1 Si and 1 W": 1}, "copies_under_a_slab_atom": 3, "it_rebuilds_the_face": "It moves atoms of the slab by up to about 1.7 Å."}, "known_errors": ["Against 9 binding energies of H, O and small molecules on Ru, Rh and Ir, derived from measurements, the mean absolute error was 0.33 eV (29% of the mean size) in rev-vdW-DF2, 0.49 (43%) in r²SCAN+rVV10, 0.33 (29%) in optB88-vdW and 0.29 (25%) in RPBE. In rev-vdW-DF2, all of them were too strong. RPBE's error is mostly that of NH₃ and two alkanes, which it binds too weakly or not at all. In rev-vdW-DF2, 7 differences between them of over 0.2 eV (0.61 on average) were 25% off, and 100% had the right sign. So rev-vdW-DF2 missed our pass mark (0.2 eV and 25%, with differences under 50% off and 85% right in sign). Trends between faces are barely tested. No measured case had a halogen, a precursor or a large ligand, or was on Mo or a compound.", "That check is of clean faces. Among spectators only two values were checked, water's binding among O on Ru and CO's barrier to burning among O on Rh (with 0.44 of a layer, against the measured 0.5), and the mean absolute error was 0.18 eV (20% of the mean size) in rev-vdW-DF2, 0.33 (37%) in r²SCAN+rVV10, 0.18 (21%) in optB88-vdW and 0.27 (30%) in RPBE. These are too few for a pass.", "A lower arrangement may exist. A fragment that is no step's reactant has seldom had such a start.", "Of 161 random states and tops on covered faces, a search twice as long from another seed found one lower by over 0.1 eV for 29 (18%), by 1.12 eV at most, and only a higher one for 25. It found one for 1 of the 2 that had none.", "In 14 random cases with no spin in the narrower cells, VASP's r²SCAN+rVV10 gave the saddles' heights over their two ends within 0.008 eV of this program's on average (1.0% of their mean size), and 0.04 eV at worst."], "search": "The learned potential PET-MAD relaxed 124 starts, and then 64 changes to the lowest. Some were set aside, as it bonded to a spectator (6 starts); one of the slab's atoms left its site (4 starts). Another learned potential relaxed the lowest again. DFT relaxed 4 of the proposed structures.", "reaction": "H2O(g) → OH* + 0.5 H2(g)", "its_energy_eV": {"covered": {"rev-vdW-DF2": -1.64, "r²SCAN+rVV10": -1.98, "optB88-vdW": -1.76, "RPBE": -1.22, "range": "0.76 eV, 46% of their mean size (0.34 eV without RPBE)", "signs": "agree"}, "clean": {"rev-vdW-DF2": -1.39, "r²SCAN+rVV10": -1.54, "optB88-vdW": -1.45, "RPBE": -1.14}}, "rise_from_the_clean_face_eV": {"rev-vdW-DF2": -0.25, "r²SCAN+rVV10": -0.44, "optB88-vdW": -0.31, "RPBE": -0.07, "range": "0.37 eV, 138% of their mean size (0.19 eV without RPBE)", "signs": "agree"}, "in_rev-vdW-DF2": {"bonded": "O to 1 Si", "bonded_on_the_clean_face": "O to 1 Si", "bonds_to_the_slab_Å": {"O1–Si(s)": [1.62]}, "own_bonds_Å": {"O1–H2": 0.97}, "bader_charge_e": -0.79, "bader_charges_e": {"O1": -1.39, "H2": 0.6}, "work_function_eV": {"the_layer_alone": 5.9, "with_it": 5.74}, "to_the_nearest_spectators_Å": ["H2–O(l) 2.15", "O1–O(l) 2.61", "O1–O(l) 2.68"], "structure_Å": "O1 0.00 0.00 2.15; H2 0.78 0.58 2.21; Si(s) -0.42 -0.50 0.67; O(l) 1.56 1.96 0.75; O(l) -1.88 -1.22 0.82; O(l) 0.86 -1.32 -0.02"}, "notes_on_the_results": {"doubts": ["OH*, with the layer, moves an atom of the slab by about 1.99 Å, so it doesn't simply lie on the face as that was cut."]}, "run_times": ["a search for a fragment's layers with the learned potential PET-MAD (113 atoms): 4,256 s on 16 vCPUs (AMD EPYC).", "anneals by molecular dynamics, and relaxations with a learned potential, and not DFT (100 atoms): 118 s on one shared H100.", "relaxations with a learned potential, and not DFT, 2 runs (100 to 102 atoms): 1 to 2 s each on one shared H100.", "rev-vdW-DF2 relaxation of a slab in our DFT code, 7 runs (100 to 102 atoms): 75 to 168 s each on 16 vCPUs (AMD EPYC, Intel Xeon).", "rev-vdW-DF2 single point on a slab in our DFT code, with a search for lower electronic states, 3 runs (100 to 102 atoms): 46 to 299 s each on 16 vCPUs (AMD EPYC, Intel Xeon).", "a search for a fragment's poses with the learned potential PET-MAD (86 atoms): 155 s on 16 vCPUs (AMD EPYC).", "a search for a fragment's poses among spectators with the learned potential PET-MAD (102 atoms): 1,476 s on 16 vCPUs (Intel Xeon).", "r²SCAN+rVV10 single point on a slab in our DFT code, with a search for lower electronic states, 2 runs (100 to 102 atoms): 113 to 146 s each on 16 vCPUs (AMD EPYC).", "optB88-vdW single point on a slab in our DFT code, with a search for lower electronic states, 2 runs (100 to 102 atoms): 60 to 111 s each on 16 vCPUs (AMD EPYC, Intel Xeon).", "RPBE single point on a slab in our DFT code, with a search for lower electronic states, 2 runs (100 to 102 atoms): 36 to 41 s each on 16 vCPUs (AMD EPYC).", "rev-vdW-DF2 force constants of an adsorbate by finite differences in our DFT code (102 atoms): 157 s on 16 vCPUs (AMD EPYC)."]}